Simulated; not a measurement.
{"formula": "Ba2Ir2Ga2B", "space_group": "C2/m", "property": "surface energy and work function", "of": {"face": "(0 0 1)", "termination": "Ba, with Ga at 0.61 Å beneath it as cut"}, "method": {"name": "r²SCAN on a slab", "program": "dft", "known_error": "In our r²SCAN tests, work functions were 0.2 eV too low on average and up to 0.7 (37 faces of 16 crystals), and five elements' mean surface energies within 21% of measurement; compounds' are untested."}, "notes": ["The surface stress is rough: in our test on one face of a metal, it went from 0.8 to 1.9 N/m with the mesh and the thickness.", "The cut breaks 14.9 Ba–Ga (3.71 Å) and 7.5 Ba–Ir (3.77 Å) bonds per nm², for the two new faces together.", "The slab is bare and stoichiometric. A learned potential (PET-OMat) chose its cut and starting positions, from which r²SCAN relaxed it. A reconstruction may have been missed, and no other thickness was tried.", "The values leave out spin–orbit coupling."], "values": {"surface_energy_J_per_m2": 0.42, "work_function_eV": 2.1, "tensile_surface_stress_averaged_over_directions_N_per_m": 0.4, "outer_atoms_move_out_from_slab_middle_A": {"Ba": -0.08}}, "structure": {"cell": {"a": 11.987, "b": 4.466, "c": 8.032, "beta": 128.92}, "sites": [["Ba", "4i", 0.4357, 0, 0.6821], ["Ir", "4i", 0.1894, 0, 0.0793], ["Ga", "4i", 0.2033, 0, 0.7803], ["B", "2a", 0, 0, 0]], "relaxed_in": "r²SCAN", "starting_structure": "a calculated one from the Alexandria database", "slab": {"atoms": 21, "thickness_A": 18.7, "surface_cell": {"a": 4.47, "b": 6.4, "gamma": 110.4}}}, "ground_state": {"method": "r²SCAN", "program": "dft", "energy_above_hull_meV_per_atom": 0, "magnetic_order": "none"}, "run_times": {"this_property": ["The learned potential PET-OMat, first guess at the structure, which DFT may not use (7 atoms): 7 s on 4 vCPUs (AMD EPYC).", "The learned potential PET-OMat, screening and relaxations of candidate slabs, 3 runs (at most 112 atoms): from 38 s (1 face) to 5.3 min (15 faces) on 16 vCPUs (AMD EPYC), summing to 6.6 min.", "r²SCAN relaxation in a fixed cell, 3 runs (21 atoms, cell with vacuum): from 32 s (45 k-points, 7 steps) to 35 s (81 k-points, 5 steps) on 16 vCPUs (AMD EPYC), summing to 1.7 min.", "r²SCAN single point, 6 runs: from 25 s (21 atoms, 91 k-points, cell with vacuum) to 47 s (7 atoms, 1,859 k-points) on 16 vCPUs (AMD EPYC), summing to 3.4 min.", "Together these used 3.1 vCPU-hours.", "These runs were for 3 cuts of its faces together."]}}